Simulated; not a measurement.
{"material": "amorphous Si₉₁Sr₉ oxynitride with 67% N", "nominal_atomic_percent": {"N": 39.44, "O": 19.42, "Si": 37.44, "Sr": 3.7}, "how_its_cells_were_made": "The learned potential PET-MAD-S 1.6 cooled 6 melts of about 101 atoms (starting temperature 3900 to 4300 K) at 86 to 95 K/ps, with its pressure corrected to DFT's, to 45% of their starting temperature, and then to 300 K in a few ps. VASP, in r²SCAN+rVV10 without spin, then relaxed each glass's atoms and volume at 0 K. Springs kept the hot anions from pairing. So fast a quench leaves more disorder than a real glass has, and the composition may really crystallise or unmix.", "cell": "Number 2 of 6. One cell's values scatter about the glass's.", "atoms_in_the_cell": {"N": 40, "O": 20, "Si": 38, "Sr": 4}, "structure": {"method": "A learned potential's quench, last relaxed in r²SCAN+rVV10 by our DFT code.", "cubic_cell_side_angstrom": 10.667, "positions_angstrom": {"N": [[2.06, 9.75, 0.17], [9.53, 9.76, 5.79], [6.32, 0.22, 8.73], [0.94, 0.54, 8.65], [2.92, 4.76, 5.28], [1.89, 1.61, 0.51], [3.83, 0.25, 8.17], [0.99, 0.68, 6.29], [0.08, 8.79, 8.09], [4.86, 2.73, 8.95], [6.64, 3.98, 3.33], [7.33, 10.6, 0.65], [8.25, 4.62, 0.97], [5.78, 3.99, 6.06], [5.51, 6.32, 5.43], [7.64, 2.56, 7.66], [0.16, 3.98, 0.71], [9.61, 8.12, 3.65], [2.62, 4.32, 10.01], [7.58, 6.16, 3.55], [1.29, 8.5, 4.36], [8.78, 2.27, 10.15], [9.15, 1.81, 1.8], [9.07, 0.6, 7.93], [9.65, 4.34, 3.28], [0.03, 7.72, 10.65], [8.02, 0.1, 3.54], [8.19, 8.62, 9.42], [8.22, 4.51, 5.61], [2.34, 7.15, 6.47], [10.04, 10.43, 10.62], [0.18, 0.23, 3.55], [9.67, 2.07, 4.67], [4.09, 8.77, 4.59], [7.1, 8.52, 4.86], [5.47, 8.56, 7.05], [2.35, 7.38, 9.2], [2.36, 2.67, 7.61], [1.93, 3.97, 2.43], [3.95, 5.14, 7.96]], "O": [[2.49, 7.14, 1.15], [4.49, 6.3, 10.48], [0.38, 6.07, 5.05], [4.45, 0.64, 0.17], [3.23, 10.47, 2.45], [5.17, 3.31, 1.09], [4.53, 5.61, 2.34], [2.0, 2.22, 4.42], [7.61, 5.21, 8.11], [1.13, 5.16, 7.5], [0.57, 6.29, 2.49], [5.64, 10.32, 2.94], [7.02, 0.31, 6.07], [5.41, 8.92, 9.72], [7.39, 8.47, 2.16], [4.65, 8.18, 1.93], [0.32, 3.7, 5.79], [4.21, 3.23, 3.54], [10.31, 3.28, 8.27], [2.4, 9.4, 6.87]], "Si": [[3.47, 3.55, 8.63], [8.8, 0.81, 0.42], [7.95, 7.75, 3.52], [2.6, 8.51, 5.45], [10.48, 10.44, 7.32], [5.49, 8.06, 5.47], [2.69, 3.61, 3.94], [0.32, 7.15, 3.82], [7.97, 10.0, 5.13], [1.84, 3.38, 0.67], [0.96, 0.33, 10.3], [1.66, 5.7, 6.01], [2.22, 0.87, 7.6], [7.1, 10.05, 2.25], [9.24, 3.25, 0.83], [5.15, 4.07, 2.44], [8.06, 4.82, 2.62], [7.27, 4.06, 6.99], [0.37, 4.69, 2.31], [4.47, 5.12, 6.26], [0.91, 3.53, 7.3], [4.06, 6.79, 1.33], [6.7, 5.12, 4.74], [6.92, 9.59, 9.92], [0.65, 1.37, 4.8], [4.81, 1.15, 9.31], [1.67, 8.06, 0.06], [9.39, 1.12, 3.3], [3.27, 5.92, 9.37], [7.42, 0.87, 7.55], [3.03, 0.3, 0.9], [9.84, 8.87, 9.77], [10.51, 9.44, 4.36], [9.57, 3.76, 4.89], [5.0, 9.59, 8.21], [9.12, 2.21, 8.52], [4.3, 9.37, 2.98], [1.7, 8.13, 7.79]], "Sr": [[9.95, 5.64, 9.64], [5.88, 1.81, 4.48], [7.98, 7.47, 7.2], [6.26, 4.46, 10.05]]}}, "density": {"method": "The volume that VASP's r²SCAN+rVV10 gave after the learned potential's quench.", "known_error": "It was 4% from the measured density (root mean square) in 45 oxide glasses and dense films.", "g_per_cm3": 3.14}, "thermal_conductivity": {"method": "Calculated by the harmonic theory of Allen and Feldman, in r²SCAN+rVV10 without spin, by our plane-wave PAW DFT code. That relaxed the cell's atoms again at its volume, to 0.003 eV/Å, and found its force constants by perturbation theory, at 500 eV and Γ. They were interpolated to 4×4×4 wavevectors, with the long-ranged forces of the Born charges. A mode's diffusivity sums its couplings to the others by the heat flux, and we gave that sum's delta function a Gaussian's standard deviation of 1.7 meV, which is four spacings of the lower half of the modes. The modes have Bose–Einstein statistics, and the structure is frozen at every temperature. Anharmonicity, the long free paths of sound waves, any electrons' heat and a film's interfaces are left out.", "known_error": "It usually reads low, and it failed its check on films. For about 55 bulk oxide glasses at room temperature, it gave a median 0.8 of the measured value, and 0.65 to 1.1 for eight in ten. About a quarter of those were measured as diffusivities, which we multiplied by our own heat capacities. For 19 oxide and nitride films the median was 0.8 too, but that range was 0.5 to 1.6, and it predicted the changes between one laboratory's films no better than assuming none. In–Zn and In–Ga–Zn oxides read 0.45 to 0.75, and no oxide of Hf or Zr could be checked. Other temperatures are nearly unchecked, and the cold values can be much lower still, as Si₃N₄'s was at 100 K.", "at_300_k_w_per_m_k": 1.1, "along_x_y_and_z_at_300_k_w_per_m_k": [1.1, 1.11, 1.1], "by_temperature_w_per_m_k": {"100 K": 0.412, "150 K": 0.657, "200 K": 0.848, "250 K": 0.993, "300 K": 1.1, "400 K": 1.25, "500 K": 1.35, "600 K": 1.41}}, "dielectric_response": {"method": "Perturbation theory in r²SCAN+rVV10 by our DFT code, on a shifted 2×2×2 mesh, with the ions' part from the harmonic modes at Γ. One soft mode can dominate that part in a cell.", "known_error": "These weren't themselves checked against measurements. In 356 oxide cells both constants were a median 2% above those of a method in VASP, whose static constant erred by about 25% against measured oxides. That one was 1.6 to 1.8 times too high for five of nine films with much La or Zr, and only 0.4 to 0.6 of the four highest measured constants, those of Nb₂O₅, SrTa₂O₆, LaLuO₃ and a bismuth borate.", "electronic_dielectric_constant": 3.54, "static_dielectric_constant": 8.01, "mean_born_charges_e": {"N": -2.34, "O": -1.93, "Si": 3.21, "Sr": 2.54}}, "run_times": ["r²SCAN+rVV10 relaxation, perturbation theory with a field and Allen–Feldman sums in our DFT code (102 atoms): 363 s on 16 vCPUs (AMD EPYC)."]}